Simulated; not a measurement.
{"compound": "C4H14B2Cl6N2Si2", "formula": "C4H14B2Cl6N2Si2", "g_per_mol": 380.7, "smiles": "C[Si](C)(Cl)[NH+]1[B-](Cl)(Cl)[NH+]([Si](C)(C)Cl)[B-]1(Cl)Cl", "crystal": "The start is a measured structure (at 193 K, Müller et al., 2008, doi:10.1039/b803899f; COD 7202097). As it's used here, it's in Pbca and is made of molecules, with 4 C4H14B2Cl6N2Si2 in a primitive cell.", "method": "Plane-wave PAW DFT in VASP 6.6.1, at 520 eV, without spin–orbit coupling. rev-vdW-DF2 relaxed the crystal, with its cell and in its starting symmetry unless a mode at Γ proved clearly unstable, and the free molecule. r²SCAN-D4, r²SCAN+rVV10 and, in all but the dearest crystals, PBE0-D4 are single points on those structures. The compound is taken to stay this crystal and to evaporate whole: melting, other crystal forms, the loss of a ligand and decomposition weren't calculated, so a value doesn't show that it can be sublimed. Each molecule is in a cube that keeps it over 9 Å from its images, with a dipole correction. The crystal's k-mesh is 2×2×2 for its energies, in a primitive cell of 8.8×13.3×13.7 Å, and repeats over at least 10.5 Å for its relaxation. PBE0's exact exchange is cut off at 7 Å in both phases. No larger or smaller molecule was tried in the vapour. Every method shares rev-vdW-DF2's harmonic vibrations. The crystal has no thermal expansion or disorder, which overstates the entropy of sublimation and the pressure. The gas is ideal, with one conformer and any mirror image. Above its melting point the real pressure is the liquid's, which is lower. The vibrations come from finite differences, of 0.007 Å in the gas and 0.007 Å in the crystal, in a cell of 240 atoms at one k-point, with Phonopy and no dipole–dipole correction. Imaginary modes count as real, and none as under 8 cm⁻¹. By our own approximation, each group that can turn has a weak further spring, so that its entropy tends to a free rotor's and doesn't grow without limit.", "known_errors": ["In a check against measurements, rev-vdW-DF2 met our marks for enthalpies and temperatures, but missed our mark for changes between like compounds. They're mostly halides, carbonyls, cyclopentadienyls and β-diketonates, with no amide or alkoxide. Some vibrations, single points and gases' shapes were redone after its first scores.", "On 69 measured crystals the enthalpy's mean error was 13% in rev-vdW-DF2, 13% in r²SCAN-D4, 19% in r²SCAN+rVV10 and 11% in PBE0-D4, with biases of +8%, +3%, +17% and +3%. Part of that is the measurements', as two of one compound differ by 13% on average, in the 39 that have several. In rev-vdW-DF2 the change between 92 like pairs was off by 14 kJ/mol (81% of its mean size), with the right sign in 40 of the 53 changes of 10 kJ/mol or more.", "On 29, the kelvins at which a measured pressure is reached were off by 8%, 12%, 8% and 12%, in that order of methods, and the pressures by a mean 1.0, 1.6, 1.0 and 1.7 powers of ten. For the 16 metal-organics, hypothetical packings included, log10 of the calculated pressure over the measured one averaged +1.2, +1.9, +0.1 and +2.4, and 9 M(acac)3's entropies of sublimation were 12 to 20% too high, which r²SCAN+rVV10's high enthalpies offset.", "Hypothetical packings were off by 24% in 25 enthalpies and 15% in 6 temperatures, in rev-vdW-DF2. The worst temperature, ZrBr4's, was off by -44%.", "A second DFT program, our DFT code, repeated 44 early crystals' static energies on the same structures. It differed by a mean 1.5% in r²SCAN+rVV10, but was always lower in rev-vdW-DF2: by 4 to 7% for compounds with carbon, and by up to 18% for halides.", "In small crystals, 680 eV (six tested) or finer grids (five) moved the static energies by 0.6% at most. Another 3 Å on the least vacuum and the mesh's least repeat (eleven) moved them by up to 0.3%, or 2% in SbI3. A larger cell for the vibrations moved six crystals' entropies by up to 1.6%, and their lowest optical modes by up to 7%, but in 39 whose first cell had forces of over 0.04 eV/Å it moved the entropy by up to 6%, and in 17 of those a low mode by 10 to 58%. ", "For a random 30 early molecules of over 35 atoms, a longer search of the gas's shapes, from another seed, gained at most 0.6 kJ/mol (0.3% of the static energy). "], "spin": {"net_unpaired_electrons": "0", "about": "No other spin of the crystal's own molecule was calculated."}, "sublimation": [{"change": "C4H14B2Cl6N2Si2, crystal → C4H14B2Cl6N2Si2, gas", "static_energy_kJ_per_mol": {"rev-vdW-DF2": 122.7, "r²SCAN-D4": 105.2, "r²SCAN+rVV10": 119.5, "PBE0-D4": 111.1, "range": "17.5 kJ/mol, 15% of their mean size"}, "enthalpy_at_298_K_kJ_per_mol": {"rev-vdW-DF2": 119.1, "r²SCAN-D4": 101.5, "r²SCAN+rVV10": 115.8, "PBE0-D4": 107.5, "range": "17.6 kJ/mol, 16% of their mean size"}, "entropy_at_298_K_and_1_bar_J_per_mol_K": 229, "zero_point_change_kJ_per_mol": -1.6}], "vapour_pressure_over_the_crystal": {"°C": [25, 100, 150, 200], "log10_Pa": {"r²SCAN-D4": [-0.8, 2.7, 4.4, 5.7], "r²SCAN+rVV10": [-3.3, 0.7, 2.6, 4.1], "PBE0-D4": [-1.8, 1.9, 3.7, 5.0]}, "K_at_which_it_is_133_Pa_(1_Torr)": {"rev-vdW-DF2": 420, "r²SCAN-D4": 357, "r²SCAN+rVV10": 408, "PBE0-D4": 379, "range": "63 K, 16% of their mean size"}}, "parts_of_the_first_static_energy_kJ_per_mol": {"parting_the_rigid_molecules_in_rev-vdW-DF2": 130.4, "their_relaxing_in_the_gas_in_rev-vdW-DF2": -7.7, "the_D4_term_of_r²SCAN-D4": 64.7, "the_D4_term_of_PBE0-D4": 111.8}, "in_rev-vdW-DF2": {"mean_bonds_Å": {"measured": {"B–Cl": 1.809, "Si–Cl": 2.055, "B–N": 1.582, "Si–C": 1.818, "Si–N": 1.786}, "relaxed_crystal": {"B–Cl": 1.835, "Si–Cl": 2.099, "B–N": 1.598, "Si–C": 1.854, "Si–N": 1.822}, "gas": {"B–Cl": 1.833, "Si–Cl": 2.073, "B–N": 1.603, "Si–C": 1.856, "Si–N": 1.824}}, "crystal": {"density_g_per_cm3": 1.576, "short_contacts_between_molecules_Å": {"Cl···H": 2.43, "Cl···Cl": 3.49, "Cl···N": 3.46}, "lowest_optical_modes_at_Γ_cm-1": "13 18 28 29 30 31 33 40 41 42 45 47", "space_group": "Pbca", "hall_symbol": "-P 2ac 2ab", "cell_Å_and_degrees": [8.783, 13.29, 13.747, 90.0, 90.0, 90.0], "fractional_sites": "Cl 0.0865 0.4210 0.1652; Cl 0.7709 0.5019 0.1235; Cl 0.7731 0.2440 0.0294; Si 0.8104 0.3507 0.9194; N 0.9678 0.4205 0.9732; C 0.8899 0.2858 0.8114; C 0.6327 0.4227 0.8982; B 0.9620 0.4798 0.0742; H 0.9880 0.2380 0.8305; H 0.8032 0.2376 0.7771; H 0.9267 0.3422 0.7574; H 0.6322 0.4533 0.8238; H 0.5355 0.3709 0.9069; H 0.6187 0.4851 0.9498; H 0.0548 0.3681 0.9790"}, "gas": {"C4H14B2Cl6N2Si2": {"search": "The learned potential OrbMol-v2 relaxed 24 shaken starts, with any groups turned, and no other isomer tried. DFT relaxed the shape that it has in the crystal's start, and the potential's lowest. They ended within 0.3 kJ/mol.", "dipole_D": 0.0, "symmetry_within_0.3_Å": {"symmetry_number": 1}, "lowest_modes_cm-1": "13 39 47 62 77 90 92 114 118 130 133 136", "structure_Å": "Cl 0.380 -2.335 -1.104; Cl -1.607 -0.225 -2.058; Cl 1.607 0.225 2.058; Cl -0.380 2.335 1.104; Cl 2.162 0.733 -3.381; Cl -2.162 -0.733 3.381; Si 1.323 1.762 -1.790; Si -1.323 -1.762 1.790; N 0.858 0.410 -0.658; N -0.858 -0.410 0.658; C 2.668 2.703 -0.918; C -0.075 2.805 -2.415; C -2.668 -2.703 0.918; C 0.075 -2.805 2.415; B -0.321 -0.658 -0.834; B 0.321 0.658 0.834; H 3.469 2.032 -0.574; H 3.112 3.440 -1.604; H 2.263 3.236 -0.044; H -0.699 3.175 -1.590; H 0.365 3.670 -2.938; H -0.706 2.252 -3.123; H -3.469 -2.032 0.574; H -3.112 -3.440 1.604; H -2.263 -3.236 0.044; H 0.699 -3.175 1.590; H -0.365 -3.670 2.938; H 0.706 -2.252 3.123; H 1.724 -0.144 -0.571; H -1.724 0.144 0.571"}}}, "doubts": ["Some of these results are doubtful; see the notes after them."], "notes_on_the_results": {"doubts": ["Free C4H14B2Cl6N2Si2 has 1 mode under 15 cm⁻¹ in size. Unless it's only a group's turning, such a mode swings too far in the harmonic model, and each may overstate the pressure two to four times."]}, "run_times": ["r²SCAN single point on a molecule, to choose its spin, in VASP (30 atoms): 45 s on 16 vCPUs (Intel Xeon).", "rev-vdW-DF2 relaxation of a crystal and its cell in VASP (120 atoms): 492 s on 16 vCPUs (Intel Xeon).", "rev-vdW-DF2 force constants of a crystal by finite differences in VASP, 5 runs (240 atoms): 2,256 to 3,136 s each on 32 vCPUs (AMD EPYC, Intel Xeon).", "phonons and free energies from the force constants, in Phonopy (120 atoms): 4 s on 4 vCPUs (AMD EPYC).", "single points on a crystal, up to r²SCAN+rVV10, in VASP (120 atoms): 416 s on 16 vCPUs (AMD EPYC).", "single points on a crystal, up to PBE0, in VASP (120 atoms): 3,336 s on 16 vCPUs (AMD EPYC).", "rev-vdW-DF2 single point on a molecule in its crystal's shape, in VASP (30 atoms): 103 s on 16 vCPUs (Intel Xeon).", "a search of a molecule's shapes, with the learned potential OrbMol-v2 (30 atoms): 56 s on 8 vCPUs (AMD EPYC).", "rev-vdW-DF2 relaxation of a molecule in VASP, 2 runs (30 atoms): 275 to 451 s each on 16 vCPUs (AMD EPYC).", "rev-vdW-DF2 force constants of a molecule by finite differences in VASP, 2 runs (30 atoms): 1,377 to 1,459 s each on 16 vCPUs (AMD EPYC).", "single points on a molecule, up to r²SCAN+rVV10, in VASP (30 atoms): 586 s on 16 vCPUs (Intel Xeon).", "single points on a molecule, up to PBE0, in VASP (30 atoms): 165 s on 16 vCPUs (AMD EPYC)."]}